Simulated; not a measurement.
{"formula": "In2AlCrS6", "space_group": "C2/c", "property": "refractive index and optical absorption", "method": {"name": "r²SCAN by independent particles, moved to HSE06's gap, without excitons, local fields, phonons or spin–orbit coupling", "program": "dft", "known_error": "We have no test on magnets, and in our tests on 54 other crystals with direct gaps over 1.2 eV, it missed the refractive index measured below the gap by 3% on average."}, "notes": ["In a magnet one shift for all transitions is crude, and those within an ion's own shell, which colour many such crystals, are missing.", "Spin–orbit coupling, which is left out, may change the gap and this spectrum.", "HSE06 can open a false gap in a magnetic chalcogenide, pnictide or intermetallic compound of V, Cr, Fe, Co or Ni that is really a metal, or make a real gap far too wide: in one of our tests three times the measured one.", "The onsets share the error of HSE06's gap. In our tests on 44 magnetic insulators of 3d metals, HSE06 missed the measured gap, mostly an edge of absorption, by 0.7 eV on average, and was usually too wide.", "The remaining notes are on the crystal's structure and ground state.", "r²SCAN can choose the wrong magnetic order, or give one to a crystal that really has none."], "caution": "The crystal's structure or ground state is in some doubt; see the notes after the results.", "structure": {"cell": {"a": 12.05, "b": 11.002, "c": 6.384, "beta": 99.16}, "sites": [["In", "8f", 0.1826, 0.0991, 0.2923], ["Al", "4e", 0, 0.7507, 0.25], ["Cr", "4e", 0, 0.416, 0.25], ["S", "8f", 0.1041, 0.4158, 0.6128], ["S", "8f", 0.1145, 0.2775, 0.0875], ["S", "8f", 0.1266, 0.1018, 0.6431]], "relaxed_in": "r²SCAN", "starting_structure": "a calculated one from the Alexandria database"}, "values": {"refractive_index_at_long_wavelengths": 2.6, "electronic_permittivity": 6.76, "refractive_index_at_589_nm": 2.84, "refractive_index_at_589_nm_by_polarisation": {"at 13° from a": 2.77, "at 22° from c": 2.86, "along b": 2.88}, "birefringence_at_long_wavelengths": 0.097, "birefringence_at_589_nm": 0.105, "abbe_number": null, "onset_of_direct_absorption_at_1_per_μm_eV": 2.54, "onset_above_band_gap_eV": 0.35, "onset_of_direct_absorption_at_10_per_μm_eV": 2.93, "direct_absorption_at_589_nm_per_μm": 0, "efficiency_of_an_ideal_solar_cell_0.5_μm_thick_by_direct_absorption_percent": 10.8}, "ground_state": {"method": "r²SCAN", "program": "dft", "energy_above_hull_meV_per_atom": 62, "magnetic_order": "antiferromagnetic"}, "notes_on_the_results": {"notes": ["Every transition is moved up by 0.73 eV, which makes the least direct gap 2.31 eV, as in HSE06. The band gap in HSE06 is 2.19 eV, and without phonons nothing is absorbed between the two.", "The transition across r²SCAN's least direct gap is weak: its Kane energy 2|p|²/m is 0.02 eV, as a mean over polarisations. The first transition at that point whose mean Kane energy is 1 eV or more lies 0.29 eV higher.", "Some polarisation reaches 1 per μm at 2.52 eV, and at 2.62 eV all of them do, a spread of 0.10 eV. The first polarisation lies at 35° from a and the last along b, 90° apart.", "Up to 9 eV, the mean ε₂, smoothed by 0.1 eV, has peaks of 7.9 at 4.8 eV and 7.5 at 7.3 eV.", "The mean index rises by 0.3245 from 656 to 486 nm, for an Abbe number of 5.7, which doesn't count, since the crystal absorbs at or near those wavelengths.", "Sunlight (AM1.5G) offers 10.8 mA/cm² above the band gap of 2.19 eV, of which a film 500 nm thick on a mirror, with no reflection at its front, absorbs 6.3 by direct transitions. With only the radiative loss of a perfect absorber with that gap, a film's efficiency would be 10.8%.", "The remaining notes are on the crystal's structure and ground state.", "Without a U, the gap in r²SCAN of a compound with moments on an open d shell can be several times too narrow."]}, "run_times": {"this_property": ["HSE06 single point with band energies (40 atoms, 12 k-points, bands at 7 k-points, spin-polarised): 74 s on 32 vCPUs (AMD EPYC).", "r²SCAN single point with independent-particle optics (40 atoms, 48 k-points, 336 bands, k·p interpolation between the k-points, spin-polarised): 3.5 min on 16 vCPUs (AMD EPYC).", "r²SCAN single point with independent-particle optics (40 atoms, 48 k-points, 1 k-point for the optics, 85 empty bands, spin-polarised): 1.9 min on 16 vCPUs (AMD EPYC).", "Together these used 2.1 vCPU-hours."]}}